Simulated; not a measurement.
{"formula": "Zr2SnC", "space_group": "P6_3/mmc", "property": "the elastic constants, and the bulk, shear and Young's moduli", "method": {"name": "small strains, starting from the crystal as relaxed in r²SCAN+D4", "program": "our DFT code", "run_in": "r²SCAN+D4", "as_run": ["Our DFT code strained the relaxed crystal, in r²SCAN+D4."], "in_general": "The cell is strained slightly along each independent direction, its atoms are relaxed, and the elastic constants are read from the stresses, in the ground state's own method and magnetic order. The moduli are Hill's means for a dense polycrystal at 0 K. They say how a perfect crystal gives at first, and nothing of when it yields or breaks. Our DFT code, VASP or ABINIT gives the forces and stresses, and our own scripts fit the constants to them. Outside our DFT code they also relax the atoms, and they correct VASP's stress for its cutoff."}, "notes": ["Our DFT code strained the relaxed crystal, in r²SCAN+D4."], "structure": {"cell": {"a": 3.368, "c": 14.632}, "sites": [["Zr", "4f", "1/3", "2/3", 0.5853], ["Sn", "2c", "1/3", "2/3", 0.25], ["C", "2a", 0, 0, 0]], "relaxed_in": "r²SCAN+D4", "starting_structure": "a calculated one from the Materials Project"}, "values": {"bulk_modulus_in_GPa": 139, "shear_modulus_in_GPa": 88, "Young's_modulus_in_GPa": 218}, "notes_on_the_results": {"notes": ["Elastic constants in GPa (atoms relaxed under strains of about 2%, x along a and y in the plane of a and b): C₁₁ = 244, C₁₂ = 69.2, C₁₃ = 93.9, C₃₃ = 251, C₄₄ = 97.7.", "A polycrystal, by Hill's mean: bulk modulus 139 GPa, shear modulus 88.2 GPa, Young's modulus 218 GPa, Poisson's ratio 0.24.", "A scan of these strained cells with the program dftd4 found no sharp step in D4."]}, "run_times": {"this_calculation": ["Our DFT code, r²SCAN+D4 relaxation in a fixed cell for the elastic constants, 5 runs (8 atoms, 2,000 k-points): from 21 s (3 steps) to 2.8 min (5 steps) on 16 vCPUs (Intel Xeon), summing to 6.0 min.", "dftd4, D4 dispersion coefficients under strain (8 atoms): 1 s on 4 vCPUs (AMD EPYC).", "Together these used 97 vCPU-minutes."]}}